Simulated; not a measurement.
{"fragment": "H", "formula": "H", "covered_by": "Pt*, 12 in the cell, or 7.6 a nm²", "face": "PtSi(011)", "about": "Part of a network of reactions for the thermal atomic layer deposition of PtSi on itself. The slab was cut from the crystal at rev-vdW-DF2's lattice (a = 5.657, b = 3.626, c = 5.967 Å), and is 8.2 Å thick, with its lowest 50% of atoms held and Si outermost. In rev-vdW-DF2 it had the lowest surface energy of 37 endings of 9 low-index faces that aren't polar, each in its smallest cell, at chemical potentials midway between those of the film's equilibria with its two neighbouring solids. In rev-vdW-DF2's tests of this slab with Cl, CO and an adatom, a finer k-mesh than the energies' moved an energy of adsorption by up to 0.02 eV (1.4%), and more held layers by 0.11 eV (9.7%), where the percentages are of those energies' mean size.", "method": "Plane-wave PAW DFT in our DFT code. rev-vdW-DF2 made the structures and vibrations, from starts that learned potentials proposed, and r²SCAN+rVV10, optB88-vdW and RPBE are single points on those structures. optB88-vdW is close kin to rev-vdW-DF2, so their agreement shows little. RPBE has no dispersion, so it binds large fragments too weakly, to the slab and to each other. A star marks what is adsorbed. Energies are electronic, with no zero-point energy unless they say so. PET-MAD ran with D3 dispersion. The slab is Pt48Si48, with its lowest 48 atoms held, in a cell of 1.58 nm² by 25 Å, with a dipole correction. Its k-mesh is 2×2 shifted for structures and 2×2 shifted for energies, which are extrapolated from a Gaussian smearing of 0.2 eV. Each energy had a search for lower electronic states. rev-vdW-DF2's also tested for a magnet, and the other methods have spin only where it found one. In a bond or a structure the slab's atoms are marked (s) and the layer's (l), and z is from the slab's highest atom under the layer alone. Atoms count as bonded within 1.22 times the sum of their covalent radii plus 0.1 Å, and hollows of different stacking aren't told apart. Wavenumbers are with the slab held still, so by the reduced mass the stretch of a bond to one of its atoms is too low, by up to about half where that atom is much the lighter. The layer is held still too, so the stretch of a heavy atom's bond to one of its light atoms can be several times too low. The layer serves as the surface. Its atoms stay near their places in the lowest arrangement found in which all touch the slab, and none of the slab's moves by over about 1.8 Å. Each energy is taken against that layer alone. Whatever the equation names is added to the whole layer. Whether such a layer would form, or last at a process's temperature, isn't tested here.", "the_layer_alone_in_rev-vdW-DF2": {"copies_by_their_bonds": {"Pt to 1 Pt and 2 Si": 5, "Pt to 3 Pt and 2 Si": 3, "Pt to 2 Pt and 2 Si": 2, "Pt to 3 Pt and 1 Si": 1, "Pt to 3 Pt and 3 Si": 1}, "contacts_of_bonding_length_between_copies": {"Pt–Pt": 18}, "it_rebuilds_the_face": "It moves atoms of the slab by up to about 1.7 Å."}, "known_errors": ["Against 9 binding energies of H, O and small molecules on Ru, Rh and Ir, derived from measurements, the mean absolute error was 0.33 eV (29% of the mean size) in rev-vdW-DF2, 0.49 (43%) in r²SCAN+rVV10, 0.33 (29%) in optB88-vdW and 0.29 (25%) in RPBE. In rev-vdW-DF2, all of them were too strong. RPBE's error is mostly that of NH₃ and two alkanes, which it binds too weakly or not at all. In rev-vdW-DF2, 7 differences between them of over 0.2 eV (0.61 on average) were 25% off, and 100% had the right sign. So rev-vdW-DF2 missed our pass mark (0.2 eV and 25%, with differences under 50% off and 85% right in sign). Trends between faces are barely tested. No measured case had a halogen, a precursor or a large ligand, or was on Mo or a compound.", "That check is of clean faces. Among spectators only two values were checked, water's binding among O on Ru and CO's barrier to burning among O on Rh (with 0.44 of a layer, against the measured 0.5), and the mean absolute error was 0.18 eV (20% of the mean size) in rev-vdW-DF2, 0.33 (37%) in r²SCAN+rVV10, 0.18 (21%) in optB88-vdW and 0.27 (30%) in RPBE. These are too few for a pass.", "A lower arrangement may exist. A fragment that is no step's reactant has seldom had such a start.", "Of 161 random states and tops on covered faces, a search twice as long from another seed found one lower by over 0.1 eV for 29 (18%), by 1.12 eV at most, and only a higher one for 25. It found one for 1 of the 2 that had none.", "In 14 random cases with no spin in the narrower cells, VASP's r²SCAN+rVV10 gave the saddles' heights over their two ends within 0.008 eV of this program's on average (1.0% of their mean size), and 0.04 eV at worst."], "search": "The learned potential PET-MAD relaxed 32 starts. Another learned potential relaxed the lowest again, with more starts. DFT relaxed 5 of the proposed structures.", "reaction": "0.5 H2(g) → H*", "its_energy_eV": {"covered": {"rev-vdW-DF2": -0.61, "r²SCAN+rVV10": -0.75, "optB88-vdW": -0.56, "RPBE": -0.52, "range": "0.23 eV, 38% of their mean size (0.19 eV without RPBE)", "signs": "agree"}, "clean": {"rev-vdW-DF2": -0.64, "r²SCAN+rVV10": -0.82, "optB88-vdW": -0.64, "RPBE": -0.59}}, "rise_from_the_clean_face_eV": {"rev-vdW-DF2": 0.03, "r²SCAN+rVV10": 0.07, "optB88-vdW": 0.08, "RPBE": 0.07, "range": "0.05 eV, of values near zero (0.05 eV without RPBE)", "signs": "too near zero to tell"}, "in_rev-vdW-DF2": {"bonded": "H to 1 Pt", "bonded_on_the_clean_face": "H to 1 Si", "bonds_to_the_slab_Å": {"H1–Pt(l)": [1.59]}, "bader_charge_e": -0.04, "work_function_eV": {"the_layer_alone": 5.39, "with_it": 5.4}, "wavenumbers_cm-1": "431 436 2126", "structure_Å": "H1 0.00 0.00 1.75; Pt(l) -0.83 -0.33 0.44"}, "doubts": ["Some of these results are doubtful; see the notes after them."], "notes_on_the_results": {"doubts": ["H* moves distant atoms of the slab or the layer by up to 1.02 Å, so its energy may include a change of the face itself."]}, "run_times": ["a search for a fragment's layers with the learned potential PET-MAD (128 atoms): 9,086 s on 16 vCPUs (AMD EPYC).", "anneals by molecular dynamics, and relaxations with a learned potential, and not DFT (108 atoms): 104 s on one shared H100.", "relaxations with a learned potential, and not DFT, 2 runs (108 to 109 atoms): 1 to 6 s each on one shared H100.", "rev-vdW-DF2 relaxation of a slab in our DFT code, 10 runs (108 to 109 atoms): 90 to 659 s each on 16 vCPUs (AMD EPYC, Intel Xeon).", "rev-vdW-DF2 single point on a slab in our DFT code, with a search for lower electronic states, 5 runs (108 to 109 atoms): 53 to 1,145 s each on 16 vCPUs (AMD EPYC, Intel Xeon).", "a search for a fragment's poses with the learned potential PET-MAD (109 atoms): 131 s on 16 vCPUs (Intel Xeon).", "r²SCAN+rVV10 single point on a slab in our DFT code, with a search for lower electronic states, 3 runs (108 to 109 atoms): 224 to 415 s each on 16 vCPUs (AMD EPYC, Intel Xeon).", "optB88-vdW single point on a slab in our DFT code, with a search for lower electronic states, 3 runs (108 to 109 atoms): 46 to 84 s each on 16 vCPUs (AMD EPYC, Intel Xeon).", "RPBE single point on a slab in our DFT code, with a search for lower electronic states, 3 runs (108 to 109 atoms): 50 to 85 s each on 16 vCPUs (AMD EPYC, Intel Xeon).", "rev-vdW-DF2 force constants of an adsorbate by finite differences in our DFT code (109 atoms): 320 s on 16 vCPUs (Intel Xeon)."]}